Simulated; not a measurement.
{"formula": "ZnMnO(PO4)", "space_group": "C2/c", "property": "electronic permittivity and Born charges", "method": {"name": "HSE06 perturbation theory, with the ions held, on the structure from r²SCAN+U (U = 1.7 eV on Mn), in its magnetic order", "program": "dft", "known_error": "In our tests of HSE06 on 15 magnetic insulators, beside four in which it gave no value or didn't finish, the electronic permittivity was typically 6% from the measured one, and no crystal's mean error was much over 10%, except in two compounds of Eu, whose values were 20 and 51% too high."}, "notes": ["The indices and the reflectance, at normal incidence, hold well below the gap and above the vibrations, and the polarisability is by Clausius and Mossotti's relation. A single permittivity is a mean over directions, and the single index and the reflectance follow from the mean electronic permittivity. The principal indices are listed lowest first, and the birefringence is their spread.", "Tensors have x along a and y in the plane of a and b, and a Born tensor is that of the atom at its site's listed position, with a row for each direction of the field. An element's sites are numbered in the structure's order.", "The structure's stability wasn't tested in HSE06.", "The remaining notes are on the crystal's structure and ground state.", "In our tests on oxides, the gap in r²SCAN with a U missed measured ones by 0.5 eV on average, and was about as often too wide as too narrow.", "r²SCAN+U can choose the wrong magnetic order, or give one to a crystal that really has none."], "caution": "Some of these results are doubtful; see the notes after them.", "values": {"electronic_permittivity": 3.57, "refractive_index": 1.89, "principal_refractive_indices": [1.815, 1.828, 2.015], "birefringence": 0.2, "reflectance_below_the_gap": 0.095, "electronic_polarisability_Å3_per_formula_unit": 9.94, "electronic_permittivity_tensor": [[3.45, 0, -0.3], [0, 3.34, 0], [-0.3, 0, 3.91]], "born_charges_e": [{"site": "Zn", "mean": 2.3, "tensor": [[1.87, 0, -0.26], [0, 2.71, 0], [-0.27, 0, 2.31]]}, {"site": "Mn", "mean": 3.75, "tensor": [[3.83, -0.4, -0.47], [-0.02, 2.87, 0.54], [-0.42, 1.07, 4.56]]}, {"site": "P", "mean": 3.8, "tensor": [[3.63, 0, -0.06], [0, 4.06, 0], [-0.2, 0, 3.72]]}, {"site": "O1", "mean": -2.24, "tensor": [[-1.64, 0, 1.24], [0, -1.65, 0], [1.26, 0, -3.43]]}, {"site": "O2", "mean": -1.88, "tensor": [[-1.46, 0.32, 0.57], [0.35, -2.06, -0.63], [0.57, -0.61, -2.13]]}, {"site": "O3", "mean": -1.93, "tensor": [[-2.39, -0.47, -0.79], [-0.42, -1.94, -0.22], [-0.76, -0.29, -1.45]]}]}, "structure": {"cell": {"a": 7.172, "b": 8.32, "c": 6.834, "beta": 117.61}, "sites": [["Zn", "4e", 0, 0.3109, 0.25], ["Mn", "4a", 0, 0, 0], ["P", "4e", 0, 0.6339, 0.25], ["O", "4e", 0, 0.0851, 0.25], ["O", "8f", 0.0171, 0.2617, 0.5751], ["O", "8f", 0.1847, 0.4898, 0.8542]], "relaxed_in": "r²SCAN+U (U = 1.7 eV on Mn)", "starting_structure": "a calculated one from the Materials Project"}, "ground_state": {"method": "r²SCAN+U", "program": "dft", "energy_above_hull_meV_per_atom": 25, "magnetic_order": "antiferromagnetic"}, "notes_on_the_results": {"notes": ["Where the gap without exact exchange is narrow or closed, as it is here, HSE06's electronic permittivity can be far off."]}, "run_times": {"this_property": ["HSE06 single point (32 atoms, 24 k-points, spin-polarised): 6.5 min on 16 vCPUs (AMD EPYC).", "HSE06 DFPT permittivity and Born charges with their ground state (32 atoms, 24 k-points, further k-points of its own for the field's response, spin-polarised): 7.0 min on 32 vCPUs (AMD EPYC).", "Together these used 5.4 vCPU-hours."]}}